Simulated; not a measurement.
{"fragment": "iPr-amd", "formula": "C8H17N2", "abbreviations": {"iPr-amd": "N,N'-diisopropylacetamidinate, C8H17N2"}, "face": "CoSi₂(111)", "about": "Part of a network of reactions for the thermal atomic layer deposition of CoSi2 on itself. The slab was cut from the crystal at rev-vdW-DF2's lattice (a = 5.349 Å), and is 10.7 Å thick, with its lowest 50% of atoms held and Si outermost. In rev-vdW-DF2 it had the lowest surface energy of 18 endings of 9 low-index faces that aren't polar, each in its smallest cell, at chemical potentials midway between those of the film's equilibria with its two neighbouring solids. In rev-vdW-DF2's tests of this slab with Cl, CO and an adatom, a finer k-mesh than the energies' moved an energy of adsorption by up to 0.02 eV (1.6%), a wider cell (where the site was the same) by 0.01 eV (1.2%), and more held layers by 0.09 eV (7.5%), where the percentages are of those energies' mean size.", "method": "Plane-wave PAW DFT. rev-vdW-DF2 made the structures and vibrations, from starts that learned potentials proposed, and r²SCAN+rVV10, optB88-vdW and RPBE are single points on those structures. optB88-vdW is close kin to rev-vdW-DF2, so their agreement shows little, and RPBE has no dispersion, so it binds large fragments too weakly. A star marks what is adsorbed. Each fragment is alone in its cell on a clean face, where a film that grows is crowded and rough. Energies are electronic, with no zero-point energy unless they say so. The slab is Co48Si96, with its lowest 72 atoms held, in a cell of 1.49 nm² by 27.5 Å, with a dipole correction. Its k-mesh is 2×2 shifted for structures and 3×3 shifted for energies, which are extrapolated from a Gaussian smearing of 0.2 eV. Each energy had a search for lower electronic states. rev-vdW-DF2's also tested for a magnet, and the other methods have spin only where it found one. Free molecules and solids were relaxed in rev-vdW-DF2 too, in cells and meshes of their own, and each method has one cutoff for them and the slab. Atoms count as bonded within 1.22 times the sum of their covalent radii plus 0.1 Å, and hollows of different stacking aren't told apart. Wavenumbers are with the slab held still, so by the reduced mass the stretch of a bond to one of its atoms is too low, by up to about half where that atom is much the lighter.", "search": "The learned potential PET-MAD relaxed 112 starts, which were made by docking it at random sites. It then tried 96 changes to the lowest. Another learned potential relaxed 144 more starts. DFT relaxed 4 of the proposed structures.", "known_errors": ["Against 9 binding energies of H, O and small molecules on Ru, Rh and Ir, derived from measurements, the mean absolute error was 0.33 eV (29% of the mean size) in rev-vdW-DF2, 0.49 (43%) in r²SCAN+rVV10, 0.33 (29%) in optB88-vdW and 0.29 (25%) in RPBE. In rev-vdW-DF2, all of them were too strong. RPBE's error is mostly that of NH₃ and two alkanes, which it binds too weakly or not at all. In rev-vdW-DF2, 7 differences between them of over 0.2 eV (0.61 on average) were 25% off, and 100% had the right sign. So rev-vdW-DF2 missed our pass mark (0.2 eV and 25%, with differences under 50% off and 85% right in sign). Trends between faces are barely tested. No measured case had a halogen, a precursor or a large ligand, or was on Mo or a compound.", "A random 75 early fragments were searched again, about three times as hard and from another seed. In rev-vdW-DF2 that found a state over 0.1 eV lower (3% of a mean formation energy) in 6 of them, by at most 0.8 eV. The larger ones among them had had about 50 to 65 starts on PET-MAD, where later ones have 112."], "formation_energy_eV": {"reaction": "8 CH4(g) + 2 NH3(g) → iPr-amd* + 10.5 H2(g)", "rev-vdW-DF2": 5.25, "r²SCAN+rVV10": 5.83, "optB88-vdW": 5.13, "RPBE": 8.76, "range": "3.63 eV, 58% of their mean size (0.70 eV without RPBE)", "signs": "agree"}, "in_rev-vdW-DF2": {"bonded": "N to 1 Si; N to 1 Co and 1 Si", "bonds_to_the_slab_Å": {"N6–Si(s)": [1.89], "N17–Si(s)": [1.9], "N17–Co(s)": [2.1]}, "own_bonds_Å": {"C1–C5": 1.5, "C5–N6": 1.31, "N6–C7": 1.5, "C7–C9": 1.53, "C7–C13": 1.53, "C5–N17": 1.42, "N17–C18": 1.53, "C18–C20": 1.53, "C18–C24": 1.52}, "bader_charge_e": -0.81, "bader_charges_e": {"C1": 0.02, "C5": 0.93, "N6": -1.36, "C7": 0.3, "C9": 0.03, "C13": 0.02, "N17": -1.26, "C18": 0.26, "C20": 0.01, "C24": 0.01}, "work_function_eV": {"clean": 5.15, "with_it": 3.86}, "d_band_centre_of_the_bonded_atoms_when_clean_eV": -1.25, "largest_move_of_a_slab_atom_Å": 0.16, "poses_and_their_eV_above_it_on_the_structures_mesh": [["N to 1 Si; N to 1 Co and 1 Si", 0.0], ["N to 1 Si; N to 1 Co", 0.05], ["N to 1 Co and 1 Si; N to 1 Si", 0.17], ["N to 1 Si (×2)", 0.29]], "structure_Å": "C1 0.00 0.00 3.18; H2 1.06 -0.26 3.03; H3 -0.30 -0.34 4.18; H4 -0.08 1.09 3.13; C5 -0.82 -0.64 2.09; N6 -0.70 -1.90 1.76; C7 -0.11 -2.99 2.60; H8 -0.04 -3.83 1.89; C9 -1.14 -3.38 3.67; H10 -1.26 -2.58 4.42; H11 -0.79 -4.29 4.18; H12 -2.11 -3.59 3.21; C13 1.29 -2.78 3.17; H14 1.30 -2.17 4.09; H15 1.97 -2.34 2.43; H16 1.69 -3.77 3.43; N17 -1.73 0.18 1.36; C18 -2.82 0.75 2.26; H19 -3.55 1.14 1.53; C20 -2.43 1.93 3.15; H21 -1.81 2.66 2.61; H22 -1.94 1.63 4.08; H23 -3.36 2.46 3.42; C24 -3.49 -0.36 3.07; H25 -3.74 -1.23 2.45; H26 -2.85 -0.70 3.90; H27 -4.43 0.02 3.50; Si(s) -1.14 -2.44 0.00; Co(s) -2.28 -0.54 -0.53; Si(s) -1.09 1.39 0.04"}, "run_times": ["a search for a fragment's poses with the learned potential PET-MAD (171 atoms): 1,967 s on 16 vCPUs (AMD EPYC).", "relaxations with a learned potential, and not DFT (171 atoms): 30 s on one shared H100.", "rev-vdW-DF2 relaxation of a slab, 5 runs (144 to 171 atoms): 66 to 668 s each on 16 vCPUs (AMD EPYC, Intel Xeon).", "rev-vdW-DF2 single point on a slab, with a search for lower electronic states, 4 runs (144 to 171 atoms): 46 to 743 s each on 16 vCPUs (AMD EPYC).", "r²SCAN+rVV10 single point on a slab, with a search for lower electronic states, 2 runs (144 to 171 atoms): 345 to 391 s each on 16 vCPUs (AMD EPYC, Intel Xeon).", "optB88-vdW single point on a slab, with a search for lower electronic states, 2 runs (144 to 171 atoms): 118 to 202 s each on 16 vCPUs (AMD EPYC, Intel Xeon).", "RPBE single point on a slab, with a search for lower electronic states, 2 runs (144 to 171 atoms): 107 to 109 s each on 16 vCPUs (AMD EPYC, Intel Xeon).", "rev-vdW-DF2 force constants of an adsorbate by finite differences in the DFT code, 5 runs (171 atoms): 1,174 to 2,068 s each on 16 vCPUs (AMD EPYC, Intel Xeon)."]}